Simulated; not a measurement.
{"formula": "Yb6RuO12", "space_group": "R-3", "property": "Mössbauer parameters", "of": {"nucleus": "99Ru"}, "method": {"name": "r²SCAN", "program": "dft", "known_error": "In our tests its isomer shifts missed 11 measured ones by 0.06 mm/s on average, of a range of 1.9."}, "notes": ["The parameters are for atoms at rest. Velocities are for the γ ray of 89.4 keV. The coupling is eQVzz, for the excited level's tabulated quadrupole moment Q of +231 mb (Stone, IAEA, INDC(NDS)-0833, 2021).", "The hyperfine field rests on the calculated magnetic order, leaves out its orbital and dipolar parts, which can be as large, and isn't given as a value. In our tests on two oxides, with parallel spins, it was 0.9 and 2.9 times the measured one.", "The isomer shift is against Ru metal, from the density at the nucleus by a straight line that is fitted to the measured shifts of 11 sites. Four of those are complex ions, which we calculated in salts of our own choice. We haven't compared this nucleus's calculated couplings with measured ones.", "Spin–orbit coupling is left out, which can move the gradients at and beside Yb. In our tests it moved some heavy elements' by next to nothing, and Bi's in Bi₂Se₃ by over half.", "The gradients are those of the magnetic state, whose order, uneven filling of the orbitals or slight distortion can give a site a gradient or an asymmetry that the structure's symmetry forbids.", "The gradient at Ru depends on how its open d shell is filled, which spin–orbit coupling, left out here, can change. In our tests on four salts of Fe with nearly degenerate d orbitals, the splittings were mostly 1.6 to 3 times too large.", "The remaining notes are on the crystal's structure and ground state.", "r²SCAN binds trivalent Yb too weakly, by about 0.6 eV for each Yb atom beyond its usual error, and divalent YbCl₂ by 0.4, in our tests against measurement. It also puts Yb's filled 4f levels too high, which narrows the gap of a compound of divalent Yb or closes it.", "The magnetic orders were compared without spin–orbit coupling, which is strong on Ru, and can change which is lowest.", "r²SCAN can give a metal moments that are too large, or that the real one lacks, and can choose the wrong order."], "caution": "The crystal's structure or ground state is in some doubt; see the notes after the results.", "structure": {"cell": {"a": 9.562, "c": 9.107}, "sites": [["Yb", "18f", 0.0466, 0.2579, 0.6495], ["Ru", "3a", 0, 0, 0], ["O", "18f", 0.0337, 0.2229, 0.4003], ["O", "18f", 0.042, 0.1942, 0.8897]], "relaxed_in": "r²SCAN", "starting_structure": "a guess, made by putting other elements into another crystal's structure, and relaxing or resizing it with learned potentials"}, "values": {"sites": {"Ru": {"isomer_shift_mm_per_s": 0.04, "quadrupole_coupling_mm_per_s": 0.36, "Vzz_1e21_V_per_m2": 4.71, "asymmetry": 0, "Vzz_axis": "along c", "contact_hyperfine_field_T": null}}}, "ground_state": {"method": "r²SCAN", "program": "dft", "energy_above_hull_meV_per_atom": 0, "magnetic_order": "ferromagnetic", "kind_of_order_is_decided_in_this_method": false}, "notes_on_the_results": {"notes": ["At Ru the calculation gives a contact hyperfine field of −47.6 T, counted as positive along the crystal's net spin moment.", "By Löwdin's projections, Ru's d orbitals hold 5.91 electrons, and dxy + dx²−y² − (dxz + dyz)/2 − dz² is −0.08, with z along the axis of Vzz. These counts move charge from anions to cations, so they compare only between sites with like neighbours, and to about 0.03 electron. A positive imbalance makes Vzz more positive, but uneven p orbitals, which aren't counted, often outweigh it.", "The remaining notes are on the crystal's structure and ground state.", "The magnetic order is undecided, since the lowest states are too close to rank with confidence.", "The ground state's Fermi level lies about 0.2 eV below a gap of about 0.4 eV, with 1 hole between them for every 19 atoms.", "With an open 4f shell on Yb, the crystal may really have a gap: in our tests r²SCAN left none in NaYbS₂, to which HSE06 gave 2.2 eV."]}, "run_times": {"this_property": ["r²SCAN single point with electric field gradients, 2 runs (19 atoms, spin-polarised): 3.0 min (432 k-points) and 3.9 min (10×10×10 k-mesh) on 16 vCPUs (Intel Xeon).", "r²SCAN single point (19 atoms, 432 k-points, spin-polarised): 94 s on 16 vCPUs (AMD EPYC).", "Together these used 2.3 vCPU-hours."]}}